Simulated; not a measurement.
{"formula": "Ba3GeP4", "space_group": "Pnma", "property": "refractive index and optical absorption", "method": {"name": "r²SCAN+rVV10 by independent particles, moved to HSE06's gap, without excitons, local fields, phonons or spin–orbit coupling", "program": "dft", "known_error": "In our tests on 54 crystals with direct gaps over 1.2 eV, it missed the refractive index measured below the gap by 3% on average, while Abbe numbers were about a quarter too high, and absorption near the edge was often only half the measured."}, "notes": ["Local fields, which are strong in a molecule or a molecular ion, would lower the index most along its bonds, and can halve the birefringence.", "The onsets share the error of HSE06's gap. In our tests on 150 semiconductors to which it gave 1 to 4 eV, HSE06 missed the measured gap by 0.3 eV on average, and was up to about 1 eV too narrow in ionic ones.", "Coordinates of k are in the reciprocal axes of the conventional cell."], "caution": "The crystal's structure or ground state is in some doubt; see the notes after the results.", "structure": {"cell": {"a": 8.4, "b": 10.746, "c": 9.874}, "sites": [["Ba", "4c", 0.1654, 0.25, 0.0894], ["Ba", "8d", 0.0387, 0.5465, 0.3133], ["Ge", "4c", 0.2733, 0.25, 0.5518], ["P", "4c", 0.0498, 0.25, 0.4169], ["P", "4c", 0.208, 0.25, 0.7749], ["P", "8d", 0.1193, 0.5428, 0.9734]], "relaxed_in": "r²SCAN+rVV10", "starting_structure": "a calculated one from the Alexandria database"}, "values": {"refractive_index_at_long_wavelengths": 3.42, "electronic_permittivity": 11.7, "refractive_index_at_589_nm": 3.39, "refractive_index_at_589_nm_by_polarisation": {"along a": 3.96, "along b": 2.89, "along c": 3.38}, "birefringence_at_long_wavelengths": 0.714, "birefringence_at_589_nm": 1.077, "abbe_number": null, "onset_of_direct_absorption_at_1_per_μm_eV": 1.27, "onset_above_band_gap_eV": 0.12, "onset_of_direct_absorption_at_10_per_μm_eV": 1.37, "direct_absorption_at_589_nm_per_μm": 25, "efficiency_of_an_ideal_solar_cell_0.5_μm_thick_by_direct_absorption_percent": 28.9}, "ground_state": {"method": "r²SCAN+rVV10", "program": "dft", "energy_above_hull_meV_per_atom": 37, "magnetic_order": "none"}, "notes_on_the_results": {"notes": ["Every transition is moved up by 0.34 eV, which makes the least direct gap 1.27 eV, as in HSE06. The band gap in HSE06 is 1.15 eV, and without phonons nothing is absorbed between the two.", "The transition across r²SCAN+rVV10's least direct gap, at a point near k = (0.28, 0, 0), is allowed: its Kane energy 2|p|²/m is 2.16 eV, as a mean over polarisations (0.00 along a, 6.5 along b and 0.00 along c).", "Some polarisation reaches 1 per μm at 1.27 eV, and at 1.44 eV all of them do, a spread of 0.17 eV. By axis, it is first reached at 1.44 eV along a, 1.27 eV along b and 1.43 eV along c.", "Up to 8 eV, the mean ε₂, smoothed by 0.1 eV, has peaks of 9.8 at 1.5 eV, 11 at 3.0 eV and 10 at 4.3 eV.", "Light of 589 nm lies above the direct gap, so the index there is the real part of a complex one, which we haven't tested and which can change fast with the wavelength. The mean index doesn't rise from 656 nm to 486, where it is 3.39 and 3.35, so it has no Abbe number.", "Sunlight (AM1.5G) offers 42.4 mA/cm² above the band gap of 1.15 eV, of which a film 500 nm thick on a mirror, with no reflection at its front, absorbs 36.8 by direct transitions. With only the radiative loss of a perfect absorber with that gap, a film's efficiency would be 28.9%.", "The remaining notes are on the crystal's structure and ground state.", "At its size, the gap in r²SCAN+rVV10 is typically 20 to 40% too narrow, by our tests, and can be under half the real one."]}, "run_times": {"this_property": ["HSE06 single point with band energies (32 atoms, 12 k-points, bands at 10 k-points): 43 s on 32 vCPUs (AMD EPYC).", "r²SCAN+rVV10 single point with independent-particle optics (32 atoms, 54 k-points, 346 bands, k·p interpolation between the k-points): 1.7 min on 16 vCPUs (AMD EPYC).", "r²SCAN+rVV10 single point with independent-particle optics (32 atoms, 54 k-points, 1 k-point for the optics, 109 empty bands): 52 s on 16 vCPUs (AMD EPYC).", "Together these used 65 vCPU-minutes."]}}